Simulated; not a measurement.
{"formula": "SrCeCuSe2S", "space_group": "Cmcm", "property": "electric field gradients and quadrupole couplings", "method": {"name": "r²SCAN+rVV10", "program": "dft", "known_error": "In our tests on 74 crystals, none a known magnet or with a U, 83 quadrupole couplings lay typically 10% from the measured ones, but small ones can be far off, and in four salts with nearly degenerate d orbitals Fe's Mössbauer splittings were mostly 1.6 to 3 times too large."}, "notes": ["The gradients are for atoms at rest. Vzz is the tensor's principal value of largest size. A coupling is the size of eQVzz/h, for the isotope's tabulated quadrupole moment Q (Stone, IAEA, INDC(NDS)-0833, 2021).", "Spin–orbit coupling is left out, which can move the gradients at and beside Ce. In our tests it moved some heavy elements' by next to nothing, and Bi's in Bi₂Se₃ by over half.", "The gradients are those of the magnetic state, whose order, uneven filling of the orbitals or slight distortion can give a site a gradient or an asymmetry that the structure's symmetry forbids. Where it makes a site's atoms differ, the largest is given. An NQR line leaves out the hyperfine field of that order, which would split it.", "The remaining notes are on the crystal's structure and ground state.", "r²SCAN leaves the 4f electron of trivalent Ce at the Fermi level, which can make an insulator a metal. A partly filled 4f shell has several states in r²SCAN, and a calculation can end in one that is up to 0.1 eV per atom above the lowest.", "Beside the open 4f shell of trivalent Ce, Eu or Yb, the gap in r²SCAN+rVV10 usually opens at the 4f levels, and was 4 to 8 times too narrow in our tests on five oxides.", "r²SCAN+rVV10 can choose the wrong magnetic order, or give one to a crystal that really has none."], "caution": "Some of these results are doubtful; see the notes after them.", "structure": {"cell": {"a": 4.118, "b": 13.273, "c": 10.702}, "sites": [["Sr", "4c", 0, 0.2624, 0.25], ["Ce", "4a", 0, 0, 0], ["Cu", "4c", 0, 0.5278, 0.25], ["Se", "8f", 0, 0.3534, 0.5749], ["S", "4c", 0, 0.9298, 0.25]], "relaxed_in": "r²SCAN+rVV10", "starting_structure": "a calculated one from the Open Quantum Materials Database"}, "values": {"sites": {"Sr": {"Vzz_1e21_V_per_m2": -2.63, "asymmetry": 0.82, "isotope": "87Sr", "quadrupole_coupling_size_MHz": 19.4, "highest_NQR_line_MHz": 3.06}, "Ce": {"Vzz_1e21_V_per_m2": null}, "Cu": {"Vzz_1e21_V_per_m2": -0.85, "asymmetry": 0.21, "Vzz_axis": "along c", "isotope": "63Cu", "quadrupole_coupling_size_MHz": 4.5, "highest_NQR_line_MHz": 2.26}, "Se": {"Vzz_1e21_V_per_m2": 11.1, "asymmetry": 0.26}, "S": {"Vzz_1e21_V_per_m2": 6.09, "asymmetry": 0.74, "isotope": "33S", "quadrupole_coupling_size_MHz": 10.2, "highest_NQR_line_MHz": 5.57}}}, "ground_state": {"method": "r²SCAN+rVV10", "program": "dft", "energy_above_hull_meV_per_atom": 3, "magnetic_order": "antiferromagnetic", "kind_of_order_is_decided_in_this_method": false}, "notes_on_the_results": {"notes": ["In 10²¹ V/m², Vzz comes out as −3.23 (asymmetry 0.71) at Ce. That isn't given as a value, since the f shell may be partly filled, and this calculation can't be relied on for which of its orbitals are filled.", "By Löwdin's projections, Cu's d orbitals hold 9.78 electrons, and dxy + dx²−y² − (dxz + dyz)/2 − dz² is +0.02, with z along the axis of Vzz. These counts move charge from anions to cations, so they compare only between sites with like neighbours, and to about 0.03 electron. A positive imbalance makes Vzz more positive, but uneven p orbitals, which aren't counted, often outweigh it.", "Where the asymmetry is near 1, Vzz's sign and axis say little.", "The remaining notes are on the crystal's structure and ground state.", "The magnetic order is undecided, since the lowest states are too close to rank with confidence.", "The gap depends on the order: in r²SCAN+rVV10 and on the same k-points, another state, with a net moment of 1.0 μB per formula unit, has a gap that is 0.09 eV narrower."]}, "run_times": {"this_property": ["r²SCAN+rVV10 single point with electric field gradients (24 atoms, 72 k-points, spin-polarised): 3.0 min on 16 vCPUs (Intel Xeon).", "r²SCAN+rVV10 single point (24 atoms, 72 k-points, spin-polarised): 3.2 min on 16 vCPUs (Intel Xeon).", "Together these used 1.7 vCPU-hours."]}}